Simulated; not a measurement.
{"series": "Ions by the loss of X from Zr(OH)2X2, in the gas", "what_changes": "the ligand X", "about": "These values are gathered from the members' own records, and the series may have further members that aren't given here. A pair of members is compared in the methods that have both. The methods disagree on it if two put it in opposite orders, each by more than any stated margin, and it's otherwise too close to tell if one is within that margin. Signs are counted likewise. A percentage is null where the mean size is within the margin. Agreement between methods doesn't show that they're right.", "quantities": [{"quantity": "the threshold at 0 K of dissociative attachment, with the electron on what is lost, in eV", "methods_and_checks": ["A threshold is the least energy that an electron has to bring for the parts at rest, with no barrier or resonance calculated, and a negative one means that the step gives out energy. Single points in PySCF, in a triple-zeta basis with diffuse functions (quadruple zeta for CCSD(T)), on ωB97X-D3(BJ) structures, with a shared spin–orbit shift and, unless the value is vertical, zero-point energy. A member may never have been made. Each ion has the lowest form that any start reached. Other isomers weren't searched for, and may lie lower. Thresholds of attachment aren't checked against measurements."], "members": [{"member": "e⁻ + ZrF2(OH)2 → ZrF(OH)2 + F⁻ (X = F)", "ωB97M-V": 3.37, "PBE0-D3(BJ)": 3.34, "r²SCAN-D4": 3.39, "B2GP-PLYP-D3(BJ)": 3.34, "CCSD(T)": 3.38}, {"member": "e⁻ + ZrCl2(OH)2 → ZrCl(OH)2 + Cl⁻ (X = Cl)", "ωB97M-V": 1.46, "PBE0-D3(BJ)": 1.49, "r²SCAN-D4": 1.5, "B2GP-PLYP-D3(BJ)": 1.57, "CCSD(T)": 1.52}, {"member": "e⁻ + Zr(NMe2)2(OH)2 → Zr(NMe2)(OH)2 + NMe2⁻ (X = NMe2, dimethylamido)", "ωB97M-V": 3.2, "PBE0-D3(BJ)": 3.13, "r²SCAN-D4": 3.02, "B2GP-PLYP-D3(BJ)": 3.29}], "agreement": {"margin": 0.05, "all methods": {"on_each_member's_sign": {"agree": 3, "disagree": 0}, "on_each_pair's_order": {"agree": 2, "disagree": 0, "too_close_to_tell": 1}}, "PBE0-D3(BJ) against ωB97M-V": {"on_each_member's_sign": {"agree": 3, "disagree": 0}, "on_each_pair's_order": {"agree": 3, "disagree": 0}, "mean_difference": -0.0233, "mean_absolute_difference_as_percent_of_the_mean_size": 1.6, "mean_absolute_difference_in_changes_between_members_as_percent_of_their_mean_size": 5.2}, "r²SCAN-D4 against ωB97M-V": {"on_each_member's_sign": {"agree": 3, "disagree": 0}, "on_each_pair's_order": {"agree": 3, "disagree": 0}, "mean_difference": -0.04, "mean_absolute_difference_as_percent_of_the_mean_size": 3.0, "mean_absolute_difference_in_changes_between_members_as_percent_of_their_mean_size": 11.5}, "B2GP-PLYP-D3(BJ) against ωB97M-V": {"on_each_member's_sign": {"agree": 3, "disagree": 0}, "on_each_pair's_order": {"agree": 2, "disagree": 0, "too_close_to_tell": 1}, "mean_difference": 0.0567, "mean_absolute_difference_as_percent_of_the_mean_size": 2.9, "mean_absolute_difference_in_changes_between_members_as_percent_of_their_mean_size": 7.3}, "CCSD(T) against ωB97M-V": {"on_each_member's_sign": {"agree": 2, "disagree": 0}, "on_each_pair's_order": {"agree": 1, "disagree": 0}, "mean_difference": 0.035, "mean_absolute_difference_as_percent_of_the_mean_size": 1.4, "mean_absolute_difference_in_changes_between_members_as_percent_of_their_mean_size": 2.6}}}, {"quantity": "the threshold at 0 K of dissociative ionisation, in eV", "methods_and_checks": ["A threshold is the least energy that an electron has to bring for the parts at rest, with no barrier or resonance calculated, and a negative one means that the step gives out energy. Single points in PySCF, in a triple-zeta basis with diffuse functions (quadruple zeta for CCSD(T)), on ωB97X-D3(BJ) structures, with a shared spin–orbit shift and, unless the value is vertical, zero-point energy. A member may never have been made. Each ion has the lowest form that any start reached. Other isomers weren't searched for, and may lie lower. The check that follows covers only the members that are marked as within it. On 16 measured thresholds of dissociative ionisation (of halomethanes, three hydrides and three carbonyls), ωB97M-V is off by a mean of 0.25 eV (2.1%), which passes the limit of 3% that was set beforehand, as do its trends."], "members": [{"member": "e⁻ + ZrF2(OH)2 → ZrF(OH)2⁺ + F + 2 e⁻ (X = F)", "ωB97M-V": 13.5, "PBE0-D3(BJ)": 13.36, "r²SCAN-D4": 13.47, "B2GP-PLYP-D3(BJ)": 13.52, "CCSD(T)": 13.58}, {"member": "e⁻ + ZrCl2(OH)2 → ZrCl(OH)2⁺ + Cl + 2 e⁻ (X = Cl)", "ωB97M-V": 11.92, "PBE0-D3(BJ)": 11.86, "r²SCAN-D4": 11.91, "B2GP-PLYP-D3(BJ)": 11.95, "CCSD(T)": 11.96}, {"member": "e⁻ + Zr(NMe2)2(OH)2 → Zr(NMe2)(OH)2⁺ + NMe2 + 2 e⁻ (X = NMe2, dimethylamido)", "ωB97M-V": 9.51, "PBE0-D3(BJ)": 9.39, "r²SCAN-D4": 9.3, "B2GP-PLYP-D3(BJ)": 9.58}], "agreement": {"margin": 0.05, "all methods": {"on_each_member's_sign": {"agree": 3, "disagree": 0}, "on_each_pair's_order": {"agree": 3, "disagree": 0}}, "PBE0-D3(BJ) against ωB97M-V": {"on_each_member's_sign": {"agree": 3, "disagree": 0}, "on_each_pair's_order": {"agree": 3, "disagree": 0}, "mean_difference": -0.107, "mean_absolute_difference_as_percent_of_the_mean_size": 0.9, "mean_absolute_difference_in_changes_between_members_as_percent_of_their_mean_size": 2.0}, "r²SCAN-D4 against ωB97M-V": {"on_each_member's_sign": {"agree": 3, "disagree": 0}, "on_each_pair's_order": {"agree": 3, "disagree": 0}, "mean_difference": -0.0833, "mean_absolute_difference_as_percent_of_the_mean_size": 0.7, "mean_absolute_difference_in_changes_between_members_as_percent_of_their_mean_size": 5.0}, "B2GP-PLYP-D3(BJ) against ωB97M-V": {"on_each_member's_sign": {"agree": 3, "disagree": 0}, "on_each_pair's_order": {"agree": 3, "disagree": 0}, "mean_difference": 0.04, "mean_absolute_difference_as_percent_of_the_mean_size": 0.3, "mean_absolute_difference_in_changes_between_members_as_percent_of_their_mean_size": 1.3}, "CCSD(T) against ωB97M-V": {"on_each_member's_sign": {"agree": 2, "disagree": 0}, "on_each_pair's_order": {"agree": 1, "disagree": 0}, "mean_difference": 0.06, "mean_absolute_difference_as_percent_of_the_mean_size": 0.5, "mean_absolute_difference_in_changes_between_members_as_percent_of_their_mean_size": 2.5}}}, {"quantity": "the threshold at 0 K of dissociative attachment, with the electron on what remains, in eV", "methods_and_checks": ["A threshold is the least energy that an electron has to bring for the parts at rest, with no barrier or resonance calculated, and a negative one means that the step gives out energy. Single points in PySCF, in a triple-zeta basis with diffuse functions (quadruple zeta for CCSD(T)), on ωB97X-D3(BJ) structures, with a shared spin–orbit shift and, unless the value is vertical, zero-point energy. A member may never have been made. Each ion has the lowest form that any start reached. Other isomers weren't searched for, and may lie lower. Thresholds of attachment aren't checked against measurements."], "members": [{"member": "e⁻ + ZrF2(OH)2 → ZrF(OH)2⁻ + F (X = F)", "ωB97M-V": 6.25, "PBE0-D3(BJ)": 6.14, "r²SCAN-D4": 6.31, "B2GP-PLYP-D3(BJ)": 6.19, "CCSD(T)": 6.12}, {"member": "e⁻ + ZrCl2(OH)2 → ZrCl(OH)2⁻ + Cl (X = Cl)", "ωB97M-V": 4.45, "PBE0-D3(BJ)": 4.48, "r²SCAN-D4": 4.58, "B2GP-PLYP-D3(BJ)": 4.45, "CCSD(T)": 4.32}, {"member": "e⁻ + Zr(NMe2)2(OH)2 → Zr(NMe2)(OH)2⁻ + NMe2 (X = NMe2, dimethylamido)", "ωB97M-V": 3.49, "PBE0-D3(BJ)": 3.38, "r²SCAN-D4": 3.3, "B2GP-PLYP-D3(BJ)": 3.48}], "agreement": {"margin": 0.05, "all methods": {"on_each_member's_sign": {"agree": 3, "disagree": 0}, "on_each_pair's_order": {"agree": 3, "disagree": 0}}, "PBE0-D3(BJ) against ωB97M-V": {"on_each_member's_sign": {"agree": 3, "disagree": 0}, "on_each_pair's_order": {"agree": 3, "disagree": 0}, "mean_difference": -0.0633, "mean_absolute_difference_as_percent_of_the_mean_size": 1.8, "mean_absolute_difference_in_changes_between_members_as_percent_of_their_mean_size": 5.1}, "r²SCAN-D4 against ωB97M-V": {"on_each_member's_sign": {"agree": 3, "disagree": 0}, "on_each_pair's_order": {"agree": 3, "disagree": 0}, "mean_difference": 0.0, "mean_absolute_difference_as_percent_of_the_mean_size": 2.7, "mean_absolute_difference_in_changes_between_members_as_percent_of_their_mean_size": 11.6}, "B2GP-PLYP-D3(BJ) against ωB97M-V": {"on_each_member's_sign": {"agree": 3, "disagree": 0}, "on_each_pair's_order": {"agree": 3, "disagree": 0}, "mean_difference": -0.0233, "mean_absolute_difference_as_percent_of_the_mean_size": 0.5, "mean_absolute_difference_in_changes_between_members_as_percent_of_their_mean_size": 2.2}, "CCSD(T) against ωB97M-V": {"on_each_member's_sign": {"agree": 2, "disagree": 0}, "on_each_pair's_order": {"agree": 1, "disagree": 0}, "mean_difference": -0.13, "mean_absolute_difference_as_percent_of_the_mean_size": 2.4, "mean_absolute_difference_in_changes_between_members_as_percent_of_their_mean_size": 0.0}}}]}